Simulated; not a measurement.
{"formula": "Dy2SiO4Se", "space_group": "Pbcm", "property": "band gap", "method": {"name": "HSE06, without phonons or spin–orbit coupling", "program": "our DFT code", "known_error": "In our tests on six semiconductors with 4f electrons in the core, HSE06's gap was narrower than the measured one, mostly an edge of absorption, by 0.35 eV on average and by up to 0.6."}, "notes": ["Real 4f levels can lie within the gap, and absorb light below it.", "The remaining notes are on the crystal's structure and ground state.", "Dy is calculated as trivalent, with its 4f electrons held in the core, so their moment and levels are left out. Its PAW file is pslibrary's, regenerated with an added f projector that was set by agreement with VASP."], "values": {"band_gap_eV": 3.72, "gap_type": "direct", "valence_top_at": "Γ", "conduction_bottom_at": "Γ", "least_direct_gap_eV": 3.72}, "structure": {"cell": {"a": 5.998, "b": 6.927, "c": 10.76}, "sites": [["Dy", "4c", 0.1079, 0.25, 0], ["Dy", "4d", 0.3687, 0.5292, 0.25], ["Si", "4c", 0.6124, 0.25, 0], ["O", "8e", 0.2245, 0.5691, 0.032], ["O", "8e", 0.4458, 0.2398, 0.6204], ["Se", "4d", 0.076, 0.8752, 0.25]], "relaxed_in": "r²SCAN", "starting_structure": "a calculated one from the Materials Project"}, "ground_state": {"method": "r²SCAN", "program": "our DFT code", "energy_above_hull_meV_per_atom": 0, "band_gap_eV": 3.19, "magnetic_order_without_4f_moments": "none"}, "run_times": {"this_property": ["Our DFT code, HSE06 single point with band energies (32 atoms, 18 k-points, bands at 7 k-points): 7.7 min on 16 vCPUs (AMD EPYC)."]}}